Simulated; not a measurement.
{"formula": "Cs2NiBr5", "space_group": "I4mm", "property": "magnetic ground state among collinear orders", "method": {"name": "r²SCAN+U+rVV10 (U = 2.4 eV on Ni)", "program": "dft", "known_error": "On oxides and halides with a U in our tests, it told rightly whether a magnet has a net moment or is an antiferromagnet in 158 of 184, missed measured ordered moments by 0.3 μB on average, and gave an order to 10 of 11 that really have none. Its competing phases and elements may have used any of our builds. Put on one zero, their energies agreed within 0.13 meV per atom in nine of ten, but about one magnetic run in fifty ended in another state."}, "notes": ["The moments are spins alone, and a site's is that within a sphere whose radius is about 0.4 of its atom's shortest bond.", "A label such as Br2 counts that element's sites, in the structure's order.", "In our tests on five chlorides and bromides, the gap in r²SCAN with a U was up to 1.5 eV too narrow."], "caution": "Some of these results are doubtful; see the notes after them.", "structure": {"cell": {"a": 7.527, "c": 10.152}, "sites": [["Cs", "4b", 0, 0.5, 0], ["Ni", "2a", 0, 0, 0.2149], ["Br", "2a", 0, 0, 0.9721], ["Br", "8c", 0.2239, 0.2239, 0.2514]], "relaxed_in": "r²SCAN+U+rVV10 (U = 2.4 eV on Ni)", "starting_structure": "a calculated one from the Open Quantum Materials Database"}, "values": {"magnetic_order": "ferromagnetic", "kind_of_order_is_decided_in_this_method": true, "net_moment_μB_per_formula_unit": 1.0, "magnetisation_T": 0.041, "site_moments_μB": {"Ni": 1.27, "Br2": -0.06}, "list_of_orders": [{"order": "parallel spins", "energy_meV_per_magnetic_atom": 0}, {"order": "spins opposed in 1/4 of the Ni–Ni pairs at 7.35 Å", "energy_meV_per_magnetic_atom": 6.1}, {"order": "spins opposed in half of the Ni–Ni pairs at 7.35 Å", "energy_meV_per_magnetic_atom": 13.2}, {"order": "spins opposed in all of the Ni–Ni pairs at 7.35 Å", "energy_meV_per_magnetic_atom": 24}]}, "ground_state": {"method": "r²SCAN+U+rVV10", "program": "dft", "energy_above_hull_meV_per_atom": 100}, "notes_on_the_results": {"notes": ["By their coarse meshes of k-points, the list's energies can be several meV off.", "This is the lowest state found from five collinear starts. The list's distances and energies, per Ni, are from rougher runs with fewer k-points, on the structure relaxed from parallel spins. With the two compared states relaxed and with the full k-points, the best other state of short period (spins opposed in half of the pairs at 7.35 Å) lies 12.7 meV per Ni higher. An order that turns over less often, as with two layers up and two down, or unevenly, as with one spin in four, lies closer to parallel spins, at +5.8 meV per Ni with the full k-points, but isn't counted as the best other state. The list leaves out the state without moments, which lies at +727.", "The electrons with a U may settle in several states, and this is the lowest that a search found in this cell."]}}